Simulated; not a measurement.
{"formula": "BaAg2O2", "space_group": "I4_1/amd", "property": "point defect", "of": {"defect": "Ba on Ag's site"}, "method": {"name": "HSE06 supercell at one k-point, with the atoms held where r²SCAN left them after a search in PBEsol, and corrected for its size", "program": "VASP 6.6.1, with our DFT code for the band gap and the permittivities, and pydefect 0.10.1 for the correction"}, "notes": ["Charges from +1 to −1 were calculated, in a supercell of 50 atoms whose images lie 10.7 Å apart. There, at one mean-value k-point, away from Γ, VASP relaxed nine defect structures with PBEsol, and then, with r²SCAN, the best at each charge that the defect held. A relaxation stops, often at its first step in the second functional, once it is predicted to gain under 4 meV more in the first or 8 meV in the second, and that gain is counted. One that runs out of steps may have up to 50 meV left. The size correction (after Kumagai and Oba) uses a static permittivity of 10.4 to 19.9 by axis.", "This Ba has its usual valence at a charge of +1, so at −1 the last electrons may be trapped on the host's atoms beside it. Only the nearest neighbours are listed, so longer bonds may be left out.", "The remaining notes are on the crystal's structure and ground state.", "r²SCAN puts Cu's and Ag's filled d levels too high, so such a compound's gap is typically 0.8 to 1.5 eV too narrow, and can close."], "caution": "Some of these results are doubtful; see the notes after them.", "values": {"host_band_gap_eV": 3.06, "stable_charges": [1, -1], "further_charges_may_be_stable": true, "transition_levels": [{"charges": "+1/-1", "above_valence_band_eV": 2.78, "below_conduction_band_eV": 0.28}]}, "structure": {"origin_choice": 2, "cell": {"a": 5.856, "c": 10.813}, "sites": [["Ag", "8c", 0, 0, 0], ["Ba", "4b", 0, 0.25, 0.375], ["O", "8e", 0, 0.25, 0.1363]], "relaxed_in": "r²SCAN", "starting_structure": "a calculated one from the Materials Project"}, "ground_state": {"method": "r²SCAN", "program": "our DFT code", "energy_above_hull_meV_per_atom": 17, "magnetic_order": "none"}, "notes_on_the_results": {"notes": ["VASP then ran HSE06 on three of the defect's structures and on the perfect cell, with the atoms held. Those are the states that were stable in r²SCAN or might become so, and the hybrid hasn't tested any other charge. The valence-band top is the perfect cell's highest level, moved by r²SCAN's step from its k-point to the true top, and the gap of 3.1 eV is HSE06's by our DFT code.", "As the Fermi level rises through the gap, the defect's charge goes from +1 to −1. (+1/−1) lies 2.78 eV above the valence-band top and 0.28 eV below the conduction-band bottom. It takes more than one electron at once, but there the charge 0 lies 0.02 eV higher, so near that a negative U isn't shown.", "Counting from the valence-band top, the study from r²SCAN's energies, in the same gap, has (+1/−1) at 2.81 eV.", "At a charge of +1, it has 6 O at 2.56 to 3.03 Å and 1 Ag at 3.08 Å, where Ag had 2 O at 2.08 Å and 1 Ag at 2.93 Å, and lies 1.6 Å off the site, and 3 Ag atoms have moved 1.0 to 1.1 Å away from the defect's site. At a charge of −1, it has 5 O at 2.56 to 2.77 Å, where Ag had 2 O at 2.08 Å, and lies 1.1 Å off the site, and one O atom has moved 1.5 Å towards the defect's site.", "HSE06 often makes so wide a gap too narrow, by a few tenths of an eV or, in the widest, by over 2 eV, so levels may lie further from one edge or both than is given, and one just inside the true gap may be missed."], "on_the_method": {"known_error": "This sort of defect wasn't checked systematically, but donors' levels deeper than 0.1 eV were 0.3 eV from measured ones on average, and anion vacancies' 0.5 eV."}}, "run_times": {"this_property": ["Our DFT code, r²SCAN single point (10 atoms, 75 k-points): 5 s on 4 vCPUs (Intel Xeon Platinum 8488C).", "Our DFT code, HSE06 single point (10 atoms, 75 k-points): 20 s on 16 vCPUs (AMD EPYC).", "Our DFT code, r²SCAN single point with band energies (10 atoms, 5×5×5 k-mesh, bands at 4 k-points): 8 s on 4 vCPUs (AMD EPYC).", "Our DFT code, r²SCAN DFPT Γ-point phonons, permittivity and Born charges with their ground state (10 atoms, 75 k-points, further k-points of its own for the field's response): 18 s on 16 vCPUs (AMD EPYC).", "pydefect, finite-size charge corrections, 10 runs: 2 to 3 s each on 4 vCPUs, summing to 25 s.", "Its runs, timed or not, include those on the perfect crystal, and the semilocal search for the defect's structures."]}}